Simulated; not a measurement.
{"kind": "a ferroelectric domain wall's energy and its barrier to moving", "material": "BeO", "phase": "wurtzite (P6₃mc), whose non-polar parent has flat hexagonal layers. That phase is assumed, and needn't be the stable one, nor switch in practice", "condition": "a bulk crystal strained across its polar axis, by −4% in both directions, with c relaxed, as in a film", "wall": "180° wall on (21-30), an IDB* with a kink every 2½ cells, whose step moves those kinks", "method": "Plane-wave PAW DFT at 0 K, with no applied field and no zero-point energy, in our DFT code, whose builds are named with the runs below. The main method is r²SCAN+rVV10, on whose forces the structures were relaxed. The periodic cell has 108 sites and two walls, and is 23 Å long. Its first two vectors are the single domain's, and its third was free, under that domain's own stress, so that the energies are enthalpies. The two domains were joined at a plane and relaxed, from 3 starts. The learned potential PET-MAD then relaxed 15 shaken or shifted copies of one wall, and DFT tried 1 of the other forms that it found. The step is a climbing elastic band of 7 images, on which one wall moves by 0.84 Å to its next like place, everywhere at once. PET-MAD relaxed 4 starting paths, and DFT 2 of them, with steps that the potential proposed. All that was done again in r²SCAN and PBEsol, each from its own relaxed crystal. The values in LDA and HSE06 are single points on the main method's structures, stretched to each one's own lattice, which tend to agree better than separate relaxations would. Our DFT code's energies are on a 4×3×1 k-mesh through Γ, where the relaxations had it shifted, at a cutoff of 540 eV (510 in HSE06). Its search for lower electronic states was on for each of those points, which were closed shells, without spin. A real wall moves far more easily, by small nuclei and with the help of heat.", "numerical_checks": "In a few early wurtzites and PbTiO₃, VASP's wall energies and barriers on the same structures lay within 3% of these. In 19 walls a search three times as wide changed no energy by over 0.1%, and lowered no barrier by over 3.4 mJ/m² (7%). In short cells of 17 wurtzites and PbTiO₃ the RPA's wall energies lay 3 to 14% over r²SCAN's, and its barriers within 9%. In AgI, CuI and CuBr its energies were 25 to 290% higher, and its barriers up to 41%. In nine fluorites its energies lay within 3%, but for the Pbca wall's, which were about 10 mJ/m² (35 to 71%) lower, and its barriers were up to 54% higher. In longer cells GaN's values moved by under 1%, and the energy and barrier of PbTiO₃'s 90° wall by 1.5 and 11%.", "series": ["The 180° wall on (21-30), an IDB* with a kink every 2½ cells, whose step moves those kinks, in bulk BeO that is strained across its polar axis, changing the biaxial strain"], "lab_check": "No measured barrier or binding energy was found, nor any directly measured wall energy, so those are unchecked. The main method met five of six marks on walls' structure and gap, which were set beforehand. At GaN's (10-10) wall one domain's Ga layers lie 7.5 pm along c from the other's N layers, against a measured 8 ± 1 (7% less), and the wall expands by 4.7 pm, against 0 ± 4, which is the miss (1.7% of the planes' spacing; Labat et al., doi:10.1021/acsnano.5b03857). That plane is lower than (11-20), as is seen. The gap there is unchanged within 0.4%, where luminescence suggests a fall of 0.55% (arXiv:1607.04036). That met its mark only barely, so small changes of a gap shouldn't be trusted. In GaN with 31% Sc, the steps between facing columns are 2% larger for the metals, and 15% smaller for N, than those imaged in a film that its authors modelled at that share (arXiv:2312.08645).", "wall_energy_mJ_per_m2": {"r²SCAN+rVV10": 307.4, "r²SCAN": 286.6, "PBEsol": 302.7, "LDA": 339.5, "HSE06": 278.9}, "barrier_to_one_step_mJ_per_m2": {"r²SCAN+rVV10": 256.6, "r²SCAN": 252.2, "PBEsol": 247.3, "LDA": 271.7, "HSE06": 254.0}, "agreement": "The methods agree on the sign of the wall's energy, and span 18% of the largest value. The methods agree on the sign of the barrier, and span 9% of the largest value.", "frame": "The wall lies in the xy plane, with the domain A above it and B below, and a step moves it upwards, so that B grows. From the non-polar parent, A's cations are shifted against its anions towards +x, and B's towards −x, and at a 90° wall both towards +z as well. A row is a line of atoms along x.", "in_r²SCAN+rVV10": {"single_domain": {"lattice_Å": {"a": 2.58, "c": 4.422}, "tensile_stress_GPa": {"a": -26.8, "c": 0.0}, "change_of_polarisation_as_the_wall_passes_by_Berry_phases_µC_per_cm2": 275.4}, "expansion_across_the_wall_pm": 2, "offset_of_A's_cation_lattice_from_B's_along_x_and_y_pm": [74, 0], "rows_across_the_wall": {"columns": "element, height above the wall (Å), shift along x (Å) from the middle of its three anions in the basal plane and the two along c", "rows": ["Be -5.3 -0.568", "Be -4.8 -0.568", "Be -4.5 -0.568", "Be -3.9 -0.566", "Be -3.7 -0.570", "Be -3.1 -0.568", "Be -2.8 -0.571", "Be -2.3 -0.573", "Be -2.0 -0.576", "Be -1.4 -0.578", "Be -1.1 -0.483", "Be -0.6 -0.487", "Be -0.3 -0.488", "Be 0.3 0.488", "Be 0.6 0.487", "Be 1.1 0.483", "Be 1.4 0.578", "Be 2.0 0.576", "Be 2.3 0.573", "Be 2.8 0.571", "Be 3.1 0.568", "Be 3.7 0.570", "Be 3.9 0.566", "Be 4.5 0.568", "Be 4.8 0.568", "Be 5.3 0.568", "Be 5.6 0.568"]}, "bonds_and_charges": {"about": "An ion's neighbours are the counter-ions within 1.27 times the mean of its three shortest bonds.", "in_a_domain": {"Be": {"ions_by_number_of_neighbours": {"4": 2}, "shortest_mean_longest_bond_Å": [1.594, 1.606, 1.643], "least_and_most_Bader_charge": [1.75, 1.75]}, "O": {"least_and_most_Bader_charge": [-1.75, -1.75]}}, "within_2.9_Å_of_the_wall": {"Be": {"ions_by_number_of_neighbours": {"4": 14}, "shortest_mean_longest_bond_Å": [1.558, 1.598, 1.653], "least_and_most_Bader_charge": [1.75, 1.75]}, "O": {"least_and_most_Bader_charge": [-1.75, -1.75]}}, "the_same_at_the_top_of_the_step": {"Be": {"ions_by_number_of_neighbours": {"3": 1, "4": 13}, "shortest_mean_longest_bond_Å": [1.527, 1.594, 1.699], "least_and_most_Bader_charge": [1.75, 1.76]}, "O": {"least_and_most_Bader_charge": [-1.76, -1.74]}}}, "step": {"wall's_area_in_the_cell_Å2": 30.2, "images'_energies_meV": [0, 190, 427, 483, 396, 483, 427, 190, 0], "share_of_the_step's_dipole_by_formal_charges": [0.0, 0.12, 0.24, 0.33, 0.5, 0.67, 0.76, 0.88, 1.0], "furthest_move": "Be, by 0.73 Å", "order": "The cell's 2 moving rows go one after another.", "field_that_would_tilt_every_image_below_the_start_to_first_order_MV_per_cm": 40.0}}, "in_r²SCAN": {"lattice_Å": {"a": 2.583, "c": 4.428}, "tensile_stress_GPa": {"a": -26.6, "c": 0.0}, "change_of_polarisation_as_the_wall_passes_by_Berry_phases_µC_per_cm2": 274.1}, "in_PBEsol": {"lattice_Å": {"a": 2.584, "c": 4.433}, "tensile_stress_GPa": {"a": -25.2, "c": 0.0}, "change_of_polarisation_as_the_wall_passes_by_Berry_phases_µC_per_cm2": 275.1}, "band_edges": {"about": "On the k-mesh, with the potentials lined up in the middles of the domains.", "r²SCAN+rVV10": {"gap_of_a_single_domain_eV": 9.019, "gap_of_the_cell_with_walls_eV": 9.069, "shifts_of_its_valence_and_conduction_edges_eV": [-0.04, 0.01]}, "HSE06": {"gap_of_a_single_domain_eV": 10.141, "gap_of_the_cell_with_walls_eV": 10.198, "shifts_of_its_valence_and_conduction_edges_eV": [-0.04, 0.02]}}, "structure_in_r²SCAN+rVV10": {"about": "The atoms within 5.5 Å of the plane where the domains were joined, in Å.", "cell": [[4.422, 0.0, 0.0], [0.0, 6.825, 0.0], [0.0, 2.433, 22.833]], "atoms": ["Be 1.760 -0.487 -5.355", "O 0.117 -0.487 -5.356", "Be -0.451 2.437 -4.793", "O 2.328 2.438 -4.792", "Be 1.760 3.901 -4.512", "O 0.117 3.900 -4.513", "Be -0.450 -0.001 -3.946", "O 2.328 0.001 -3.946", "Be 1.759 1.464 -3.669", "O 0.117 1.464 -3.670", "Be -0.450 4.387 -3.106", "O 2.328 4.387 -3.105", "Be 1.759 5.848 -2.824", "O 0.116 5.847 -2.822", "Be -0.453 1.949 -2.256", "O 2.335 1.953 -2.259", "Be 1.757 3.409 -1.974", "O 0.123 3.406 -1.978", "Be -0.458 6.342 -1.404", "O 2.337 6.341 -1.409", "Be 1.767 0.964 -1.173", "O 0.114 0.964 -1.165", "Be -0.448 3.927 -0.599", "O 2.329 3.921 -0.594", "Be 1.764 5.347 -0.319", "O 0.119 5.352 -0.315", "Be 0.283 1.477 0.320", "O 1.928 1.472 0.315", "Be 2.495 2.897 0.600", "O -0.282 2.904 0.594", "Be 0.280 5.860 1.174", "O 1.933 5.861 1.166", "Be 2.505 0.482 1.405", "O -0.290 0.484 1.410", "Be 0.290 3.415 1.975", "O 1.923 3.419 1.978", "Be 2.500 4.876 2.257", "O -0.288 4.871 2.260", "Be 0.288 0.977 2.825", "O 1.931 0.977 2.823", "Be 2.497 2.438 3.106", "O -0.281 2.438 3.105", "Be 0.288 5.360 3.671", "O 1.929 5.361 3.671", "Be 2.497 6.825 3.947", "O -0.281 6.823 3.947", "Be 0.287 2.924 4.512", "O 1.930 2.925 4.513", "Be 2.498 4.387 4.795", "O -0.281 4.386 4.794", "Be 0.287 7.311 5.356", "O 1.930 7.311 5.357"]}, "run_times": ["r²SCAN+rVV10 relaxation of the unit cell in our DFT code, with starts or steps proposed by the learned potential PET-MAD, and its Berry phases, 2 runs (4 atoms): 26 to 36 s each on 8 vCPUs (AMD EPYC).", "r²SCAN+rVV10 relaxations and elastic bands of a clean wall in our DFT code, with starts or steps proposed by the learned potential PET-MAD (108 atoms): 560 s on 16 vCPUs (AMD EPYC).", "r²SCAN+rVV10 single points in our DFT code, with a search for lower electronic states (108 atoms): 50 s on 16 vCPUs (AMD EPYC).", "LDA relaxation of the unit cell in our DFT code, with starts or steps proposed by the learned potential PET-MAD, and its Berry phases, 2 runs (4 atoms): 32 to 36 s each on 8 vCPUs (AMD EPYC).", "LDA single points in our DFT code, with a search for lower electronic states (108 atoms): 32 s on 16 vCPUs (AMD EPYC).", "HSE06 relaxation of the unit cell in our DFT code, with starts or steps proposed by the learned potential PET-MAD, 2 runs (4 atoms): 17 to 30 s each on 8 vCPUs (AMD EPYC).", "HSE06 single points in our DFT code, with a search for lower electronic states (108 atoms): 26 s on one H200.", "r²SCAN relaxation of the unit cell in our DFT code, with starts or steps proposed by the learned potential PET-MAD, and its Berry phases, 2 runs (4 atoms): 28 to 38 s each on 8 vCPUs (AMD EPYC).", "r²SCAN relaxations and elastic bands of a clean wall in our DFT code, with starts or steps proposed by the learned potential PET-MAD (108 atoms): 1,222 s on 16 vCPUs (AMD EPYC).", "r²SCAN single points in our DFT code, with a search for lower electronic states (108 atoms): 23 s on 16 vCPUs (AMD EPYC).", "PBEsol relaxation of the unit cell in our DFT code, with starts or steps proposed by the learned potential PET-MAD, and its Berry phases, 2 runs (4 atoms): 27 to 30 s each on 8 vCPUs (AMD EPYC).", "PBEsol relaxations and elastic bands of a clean wall in our DFT code, with starts or steps proposed by the learned potential PET-MAD (108 atoms): 911 s on 16 vCPUs (Intel Xeon).", "PBEsol single points in our DFT code, with a search for lower electronic states (108 atoms): 23 s on 16 vCPUs (AMD EPYC)."]}